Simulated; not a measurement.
{"film": "amorphous In–Ga–Zn oxide (In:Ga:Zn = 1:2:1)", "defect": "an added O₂ molecule", "series": "O₂ molecules in amorphous In–Ga–Zn oxide (In:Ga:Zn = 1:2:1), from site to site", "method": "Plane-wave PAW DFT in our DFT code, at the one k-point (¼, ¼, ¼) and at the film's own fixed lattice. r²SCAN found the structures, with the middle of a smooth cutoff at 330 eV in the searches and then at 540 eV. HSE06, DD-PBE0 and HISS are single points at those structures, at 510 eV. DD-PBE0 has 1/ε∞ = 0.287 of exact exchange, by the film's calculated ε∞, and HISS is a double range-separated hybrid. An even number of electrons was relaxed without spin, and then tested for a lower magnetic state in r²SCAN, but not in the hybrids. \"HSE06, relaxed\" is no single point, but has each structure converged again in HSE06. At each charge DFT relaxed starting structures about the site. Where a first round of those gave a form of the wanted sort, with an even number of electrons, a learned potential proposed more. The lowest form of that sort was taken, which needn't be the lowest in the cell. Where hops were searched, it then settled, step by step, into any lower minimum that it reaches with its charge kept, either over less than 0.2 eV or, if that minimum is no hop away, by a way no higher than its lowest hop. The film wasn't annealed about it. The two added O stay bonded: as a molecule at 0, a superoxide at −1 and a peroxide at −2. Unlike other even forms, the molecule was relaxed with spin, as a triplet, and has to keep at least 1.4 of its spin of 2 on its own atoms. Two separate added O may lie lower, and so may the charge −4, as two oxide ions. The first starts lay within about 3.5 Å of the chosen O, and were followed wherever they relaxed to. No dispersion correction was added, which would lower a molecule's energy in the film. Its turning and rattling are treated as harmonic vibrations, which is crude in a wide void. A formation energy has the Fermi level at the same method's conduction edge, counts O from ½O₂ at rest, and has Kumagai and Oba's correction for a charge's images. A level (q/q′) is the Fermi level at which those charges' lowest forms tie. Unless they say otherwise, levels are counted from the same method's conduction edge in the perfect cell, with its atoms at rest, so a positive one is in the band. The valence edge is that cell's highest filled level, and a level under it means that the holes would rather be in the band. Two charges' forms may lie at different places, and what is calculated from both then includes the energy of that move. The edges are from a 2×2×2 mesh through Γ. Electrons that spread over more than a quarter of the atoms are the band's, and give no value. Atoms' charges and spins, lengths and harmonic wavenumbers are r²SCAN's, the last with all but the defect's own atoms held. A free energy adds the ideal gases, those atoms' modes and an O₂'s spin states, less the chosen O's three modes for each O of the film that those atoms include or replace, and no other change in the film's vibrations or edges. To see whether the glass itself had relaxed, each of r²SCAN's forms was undone and relaxed, which can miss a gain. A form one hop away wasn't, and may include one. It's the end of a hop that was recorded, and others may end lower. In, Ga and Zn count as bonded to O, F or N within 2.65, 2.35 and 2.5 Å, and to Cl within 0.35 more. Two anions are bonded within 2.1 Å, or 2.3 with Cl. A metal's count of O leaves out an added O₂. Its bond to O is broken or made if it passes that length by 0.15 Å on both sides. Coordinates are in Å from the middle of the defect's anions, or from the O that has most of a lone hole, as are a form's distances to the chosen site and to other forms. The film's change leaves out any atom that is added or taken out, with its bonds.", "film's_making": "The film is modelled by 8 cubic, periodic and stoichiometric cells of 171 atoms, with no surface and no hydrogen of their own. A learned potential cooled each from a melt, at 10 K/ps from 1,900 to 700 K, at no pressure. r²SCAN relaxed the cells to zero pressure, though a cube keeps a shear stress of about 1 GPa, and aged them: it put a vacancy (neutral, and +2) or a proton at each O, or a hydride beside each metal atom, relaxed, undid that and relaxed again, and kept any form that was over 0.04 eV lower with no O–O or metal–metal bond. A wider search can still find lower ones. A sputtered or ALD film isn't made so, and its structure may differ.", "known_errors": "At 30 sites of ten such defects in three compositions, r²SCAN's search was repeated with up to twice the starts and other random shakes. Of their 55 forms, 51 kept their energy within 0.05 eV. The other four differed by 0.3 to 0.5 eV (20 to 35% of r²SCAN's mean gap), two each way, so a search can miss a lower form. In cells four times as large, relaxed again in r²SCAN at the lower cutoff and with no new search, 55 formation energies moved by 0.13 eV, and 39 levels by 0.12 (root mean squares; both about 9% of that gap). Those of charged added O, of two holes and of two trapped electrons moved by up to 0.5. At the same structures, 16 r²SCAN levels differed in VASP by 0.04 eV, and 47 formation energies by 0.08 (root mean squares; 3 and 6% of that gap). From each method's conduction edge, 27 two-electron levels of added O, and of N, F or Cl in an O's place, lay on average 0.60 eV higher in r²SCAN than in the RPA with G₀W₀'s edge, and 0.42 higher in HSE06 (20 and 14% of G₀W₀'s gap). DD-PBE0's and HISS's differed from the RPA's by 2 and 4% of it (root mean squares).", "lab_check": "No energy or level of this defect in an amorphous film was compared with a measurement, so those and their trends with composition are unchecked. We found no sound measured energy of a peroxide of In, Ga or Zn. In crystals, the enthalpies of making Li₂O₂, SrO₂ and BaO₂ from their metals' oxides and O₂ were compared with measured ones, at 298 K and with r²SCAN's harmonic modes. HSE06's were too high by 0.29 eV for each added O (a root mean square; 49% of their size), which misses our bar of 0.2 eV, DD-PBE0's by 49%, HISS's by 41% and r²SCAN's by 27%. HSE06's changes between metals were off by 17% of the measured changes, within our bar of 50%. HSE06's gap of amorphous InGaZnO₄ is 21% under measured ones, and DD-PBE0's and HISS's are 8 to 9% over.", "cell": {"atoms": "In18 Ga36 Zn18 O99", "side_Å": 12.88, "film's_density_g/cm³": 5.66}, "site": "cell 2, site 126, an O that was chosen beside its cell's widest void", "cell's_gap_eV": {"r²SCAN": 1.57, "HSE06": 2.7, "DD-PBE0": 3.76, "HISS": 3.63, "HSE06, relaxed": 2.75}, "calculated_static_permittivity_in_the_correction": 12.2, "charges": [{"charge": "0", "starting_structures": "28, of which 6 shared their charge with a band, or had another spin on the molecule", "it_is": "a triplet O₂ molecule", "bonds": ["O–O at 1.213 Å"], "its_anions": [{"atom": "O", "its_metals_(and_how_many_O_each_has)": "none", "Bader_charge_e": -0.06, "spin": 0.91}, {"atom": "O", "its_metals_(and_how_many_O_each_has)": "none", "Bader_charge_e": -0.07, "spin": 0.91}], "from_the_chosen_site_Å": 2.82, "film's_change": {"furthest_move": "Zn by 0.62 Å", "move_over_0.5_Å": "1 Zn", "bonds_broken": "1 Zn–O", "bonds_made": "1 Ga–O and 1 Zn–O"}, "atoms_within_3.5_Å_xyz": "O -0.57 0.03 -0.20; O 0.57 -0.02 0.20; O -0.68 -0.22 2.53; O 1.40 2.51 -0.05; O -0.42 1.15 -2.63; In -0.02 -0.88 -2.78; O 2.00 -0.70 -2.04; O -0.12 -2.59 -1.54; Ga 0.70 -1.51 2.56; O 0.33 -2.80 1.30; In 2.56 1.26 -1.29; Ga -2.39 -0.79 1.96; O -2.55 -1.90 0.51; O -1.80 2.72 -0.25; In -0.11 3.00 -1.54; Ga -1.55 -3.06 -0.53", "its_own_atoms'_wavenumbers_cm⁻¹": [1528, 226, 210, 150, 132, 79], "formation_energy_eV": {"r²SCAN": 0.39, "HSE06": 0.83, "DD-PBE0": 0.81, "HISS": 0.74, "HSE06, relaxed": 0.81}, "to_add_for_a_free_energy_eV": {"against": "0.2 bar of O₂", "100 °C": 0.63, "250 °C": 0.86}}, {"charge": "−1", "starting_structures": "14, of which 2 shared their charge with a band, or had another spin on the molecule", "it_is": "a superoxide ion", "bonds": ["O–O at 1.326 Å"], "its_anions": [{"atom": "O", "its_metals_(and_how_many_O_each_has)": "In at 2.40 Å (5 O)", "Bader_charge_e": -0.38, "spin": 0.49}, {"atom": "O", "its_metals_(and_how_many_O_each_has)": "Ga at 2.29 Å (4 O), In at 2.50 Å (5 O)", "Bader_charge_e": -0.43, "spin": 0.44}], "from_the_chosen_site_Å": 3.06, "film's_change": {"furthest_move": "In by 0.24 Å"}, "atoms_within_3.5_Å_xyz": "O -0.59 -0.03 -0.31; O 0.59 0.03 0.31; Ga 0.36 -1.08 2.30; O -1.03 0.18 2.49; O 1.66 -0.52 -2.08; In -0.43 -0.53 -2.65; In 2.05 1.42 -1.16; O -0.08 -2.51 1.17; O -0.49 -2.44 -1.68; O 1.00 2.85 -0.02; In 1.20 -2.76 -0.55; O -0.79 1.52 -2.69; Ga -2.69 -0.39 1.87; O -2.89 -1.57 0.48; Ga -1.82 -2.75 -0.47; O 1.99 -0.27 2.70", "its_own_atoms'_wavenumbers_cm⁻¹": [1181, 365, 264, 219, 194, 161], "highest_filled_Kohn–Sham_level,_where_it's_over_the_valence_edge_and_lies_at_the_defect,_from_the_conduction_edge_eV": {"r²SCAN": -0.8, "HSE06": -2.02, "DD-PBE0": -3.12, "HISS": -3.12, "HSE06, relaxed": -1.85}, "formation_energy_eV": {"r²SCAN": -0.15, "HSE06": 0.07, "DD-PBE0": -0.4, "HISS": -0.43, "HSE06, relaxed": 0.01}, "of_which_the_images'_correction_in_r²SCAN_eV": 0.11, "to_add_for_a_free_energy_eV": {"against": "0.2 bar of O₂", "100 °C": 0.69}}, {"charge": "−2", "starting_structures": "40", "it_is": "a peroxide ion", "bonds": ["O–O at 1.480 Å"], "its_anions": [{"atom": "O", "its_metals_(and_how_many_O_each_has)": "Ga at 1.89 Å (3 O), In at 2.30 Å (5 O)", "Bader_charge_e": -0.75}, {"atom": "O", "its_metals_(and_how_many_O_each_has)": "In at 2.20 Å (5 O), In at 2.31 Å (5 O)", "Bader_charge_e": -0.66}], "from_the_chosen_site_Å": 2.29, "film's_change": {"furthest_move": "Ga by 1.21 Å", "move_over_0.5_Å": "5 Ga, 3 Zn and 5 O", "bonds_broken": "1 In–O, 5 Ga–O and 4 Zn–O", "bonds_made": "2 In–O, 5 Ga–O and 3 Zn–O"}, "atoms_within_3.5_Å_xyz": "O -0.44 -0.59 -0.10; O 0.44 0.59 0.10; Ga -1.63 -0.85 1.35; In -0.27 2.32 -1.26; In -0.24 -1.39 -2.24; In 2.46 0.62 -0.77; O -0.50 0.62 -2.58; O 1.93 -1.49 -1.52; O -0.55 -0.69 2.85; O -1.96 2.30 -0.01; O 2.41 2.40 0.37", "its_own_atoms'_wavenumbers_cm⁻¹": [860, 570, 408, 330, 265, 198], "formation_energy_eV": {"r²SCAN": -1.02, "HSE06": -0.89, "DD-PBE0": -1.78, "HISS": -1.79, "HSE06, relaxed": -0.98}, "of_which_the_images'_correction_in_r²SCAN_eV": 0.43, "to_add_for_a_free_energy_eV": {"against": "0.2 bar of O₂"}}], "between_the_charges'_forms_in_r²SCAN_Å": {"0 and −1": 0.5, "0 and −2": 0.7, "−1 and −2": 1.0}, "levels_from_the_conduction_edge_eV": {"(0/−2)": {"r²SCAN": -0.71, "HSE06": -0.86, "DD-PBE0": -1.3, "HISS": -1.27, "HSE06, relaxed": -0.9}, "(0/−1)": {"r²SCAN": -0.54, "HSE06": -0.76, "DD-PBE0": -1.2, "HISS": -1.17, "HSE06, relaxed": -0.79}, "(−1/−2)": {"r²SCAN": -0.87, "HSE06": -0.96, "DD-PBE0": -1.39, "HISS": -1.36, "HSE06, relaxed": -1.0}}, "correlation_energy_U,_the_second_electron's_level_less_the_first's_eV": {"r²SCAN": -0.33, "HSE06": -0.2, "DD-PBE0": -0.18, "HISS": -0.2, "HSE06, relaxed": -0.2}, "stablest_of_these_charges_at_the_conduction_edge,_before_any_hop": {"r²SCAN": "−2", "HSE06": "−2", "DD-PBE0": "−2", "HISS": "−2", "HSE06, relaxed": "−2"}, "those_methods_agree_on_it": true, "notes": ["At charge −2, the film doesn't go back once the defect is undone, but in r²SCAN stays 0.15 eV over where it began."], "note_on_the_runs": "A run of rough relaxations has up to four, with the time of all and the steps of the longest.", "run_times": ["rough r²SCAN relaxations of a search, in our DFT code, 8 runs (171 to 173 atoms): 62 to 4,103 s each on 8 vCPUs (AMD EPYC, Intel Xeon).", "rough r²SCAN relaxations of a search, in our DFT code, 29 runs (171 to 173 atoms): 86 to 1,694 s each on 4 vCPUs (AMD EPYC, Intel Xeon).", "relaxations with a learned potential, and not DFT, 2 runs (173 atoms): 4 s each on one shared H100.", "r²SCAN relaxation and single point, in our DFT code (173 atoms): 1,155 s on 16 vCPUs (Intel Xeon).", "single points in HSE06, DD-PBE0, HISS, with the search for lower states, in our DFT code, 3 runs (173 atoms): 43 to 217 s each on one H100.", "HSE06 relaxation and single point, in our DFT code, 3 runs (173 atoms): 25 to 99 s each on one H100.", "r²SCAN force constants by finite differences, in our DFT code, 4 runs (171 to 173 atoms): 275 to 1,223 s each on 8 vCPUs (AMD EPYC, Intel Xeon).", "r²SCAN relaxation and single point, in our DFT code, 4 runs (171 to 173 atoms): 171 to 1,090 s each on 8 vCPUs (AMD EPYC, Intel Xeon).", "the molecule O₂ in each method, in our DFT code (2 atoms): 88 s on one H200.", "r²SCAN relaxation and single point, in our DFT code (171 atoms): 14 s on one H200.", "single points in HSE06, DD-PBE0, HISS, with the search for lower states, in our DFT code (171 atoms): 55 s on one H200.", "HSE06 relaxation and single point, in our DFT code (171 atoms): 23 s on one H200.", "single points in r²SCAN, HSE06, DD-PBE0, HISS, with the search for lower states, in our DFT code (171 atoms): 134 s on one H200.", "single points in HSE06, with the search for lower states, in our DFT code (171 atoms): 43 s on one H200."]}